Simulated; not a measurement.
{"material": "amorphous Si₅₅B₂₃Al₂₂ oxide", "family": "silicate glasses and oxynitrides", "design": {"base": "Si", "second": "Al", "second_percent": 22, "third": "B", "third_percent": 23, "fourth": null, "fourth_percent": 0, "nitrogen": 0}, "nominal_atomic_percent": {"Al": 7.93, "B": 8.29, "O": 63.96, "Si": 19.82}, "method": "The learned potential PET-MAD-S 1.6 cooled 6 melts of about 99 atoms (starting temperature 4300 to 4500 K) at 120 K/ps, with its pressure corrected to DFT's, to 45% of their starting temperature, and then to 300 K in a few ps. r²SCAN+rVV10 then relaxed each glass's atoms and volume at 0 K. Springs kept the hot anions from pairing. So fast a quench leaves more disorder than a real glass has, and the composition may really crystallise or unmix. VASP then calculated the cells in r²SCAN+rVV10 at one k-point, without spin. A cell counts as relaxed if no force is over 0.15 eV/Å. A learned potential proposes how the ions follow a strain or a field, and directions in which it slides are pinned. That can leave one cell's modulus a fifth too high. The moduli are Voigt's averages, an upper bound. Neighbours are counted within 1.32 times the cation's usual distance to its three nearest anions, and their means are over the cations. The mean bond length averages each kind of bond's median. The formation energy is from the elements' crystals and molecules, whose runs had their own cutoff and k-meshes, with no correction. The electrons' responses are plain r²SCAN's. The spectrum is of independent electrons on a finer mesh, with the empty bands raised by HSE06's shift. Tauc's line is fitted where α is 30,000 to 200,000 per cm, and no gap is given where it ends well below the cells' lowest transitions. The index is at 633 nm, from ε∞ in a finite field, with that spectrum's dispersion.", "check_against_measurements": {"summary": "Against measurements on dense films and bulk glasses of oxides and oxynitrides, this method's mean error, and its root-mean-square error in a change, were: density 1% low and 5% (45 cases); Young's modulus 18% low and 21% (29 cases); index 1% high and 3% (34 cases); dielectric constant κ 3% low and 37% (76 cases); Tauc gap 13% low and 23% (31 cases, and 1 with no value). Over amorphous materials of all sorts, they were 1% high and 2% for 50 bond lengths, and 1% high and 13% for 53 coordination numbers. No formation energy or thermal conductivity was compared.", "properties": {"density": {"bar": "met", "least_change_taken_as_resolved": "12%"}, "Young's modulus": {"bar": "missed, with an error in a change of 21% (23% among films), against a bar of 11% and 64% for predicting no change", "least_change_taken_as_resolved": "26%"}, "refractive index": {"bar": "missed, with an error in a change of 4.1% among films, against a bar of 3.5% and 19% for predicting no change", "least_change_taken_as_resolved": "7%"}, "dielectric constant κ": {"bar": "missed, with an error in a change of 37% (45% among films), against a bar of 15% and 90% for predicting no change", "least_change_taken_as_resolved": "57%"}, "Tauc gap": {"bar": "missed, with an error in a change of 23%, against a bar of 9% and 39% for predicting no change", "least_change_taken_as_resolved": "26%"}, "mean bond length": {"bar": "missed, with an error in a change of 2.7% among films, against a bar of 2% and 22% for predicting no change", "least_change_taken_as_resolved": "4%"}, "mean coordination number": {"bar": "missed, with an error in a change of 13% (15% among films), against a bar of 10% and 69% for predicting no change", "least_change_taken_as_resolved": "17%"}}}, "density_g_per_cm3": {"mean": 2.203, "standard_error": 0.033, "cells": 6}, "youngs_modulus_gpa": {"mean": 58.123, "standard_error": 1.89, "cells": 6}, "refractive_index": {"mean": 1.483, "standard_error": 0.011, "cells": 4}, "static_dielectric_constant": {"mean": 4.254, "standard_error": 0.129, "cells": 4}, "tauc_gap_ev": {"mean": 7.257, "standard_error": 0.167, "cells": 4}, "mean_coordination": {"mean": 3.804, "standard_error": 0.012, "cells": 6}, "mean_bond_length_angstrom": {"mean": 1.604, "standard_error": 0.004, "cells": 6}, "formation_energy_ev_per_atom": {"mean": -2.893, "standard_error": 0.007, "cells": 6}, "reuss_lower_bound_on_youngs_modulus_gpa": 48.129, "neighbours": {"Al": {"O": {"number": 4.106, "median_distance_angstrom": 1.748}}, "B": {"O": {"number": 3.0, "median_distance_angstrom": 1.364}}, "O": {"Al": {"number": 0.508, "median_distance_angstrom": 1.748}, "B": {"number": 0.387, "median_distance_angstrom": 1.364}, "Si": {"number": 1.247, "median_distance_angstrom": 1.619}}, "Si": {"O": {"number": 4.017, "median_distance_angstrom": 1.619}}}, "spectrum": {"note": "Near and below the gap it includes the defect states that so fast a quench leaves.", "photon_energy_ev": [6.3, 6.8, 7.3, 7.8, 8.3, 8.8, 9.3, 9.8, 10.3], "epsilon_2": [0.001, 0.013, 0.043, 0.096, 0.213, 0.382, 0.711, 1.015, 1.348]}, "notes_on_the_results": {"remarks": ["HSE06's highest filled and lowest empty levels at Γ, which may be a defect's, lie 6.04, 5.90, 6.06, 6.97 eV apart in the cells. It puts the six levels on each side of the gap 1.14 eV further apart, on average, than r²SCAN does.", "Tauc's line is fitted to the cells' mean r²SCAN spectrum of independent electrons, raised by that much, where α is 30,000 to 200,000 cm⁻¹. α first reaches 10,000 cm⁻¹ at 7.35 eV and 100,000 cm⁻¹ at 8.85 eV.", "The cells' own indices are 1.477, 1.462, 1.513, 1.482, and those cells' mean density is 2.214 g/cm³."]}, "run_times": ["melt and quench on the learned potential PET-MAD-S 1.6 (with VASP's single points, to correct its pressure), 6 runs (97 to 100 atoms): 4,349 to 8,444 s each on 4 vCPUs (AMD EPYC).", "r²SCAN+rVV10 relaxation in VASP, 6 runs (97 to 100 atoms): 252 to 565 s each on 16 vCPUs (AMD EPYC, Intel Xeon).", "r²SCAN response to a field in VASP, 4 runs (97 to 100 atoms): 727 to 1,566 s each on 16 vCPUs (AMD EPYC, Intel Xeon).", "r²SCAN response to a field in VASP (again, by damped steps, as the Born charges had missed their sum rule), 3 runs (100 atoms): 1,271 to 2,083 s each on 16 vCPUs (AMD EPYC, Intel Xeon).", "r²SCAN+rVV10 force constants in VASP, 4 runs (97 to 100 atoms): 395 to 726 s each on 16 vCPUs (AMD EPYC, Intel Xeon).", "r²SCAN+rVV10 elastic constants in VASP, 6 runs (97 to 100 atoms): 654 to 1,233 s each on 16 vCPUs (AMD EPYC).", "HSE06 levels in VASP, 4 runs (97 to 100 atoms): 77 to 182 s each on 16 vCPUs (AMD EPYC, Intel Xeon).", "r²SCAN optical spectrum in VASP, 4 runs (97 to 100 atoms): 360 to 509 s each on 16 vCPUs (AMD EPYC, Intel Xeon)."]}